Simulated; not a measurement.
{"formula": "Ru4Rh7Pt", "space_group": "P-1", "property": "Bader charges", "method": {"name": "r²SCAN, with Bader's analysis of the density", "program": "our DFT code", "known_error": "In our tests on over 100 crystals, our DFT code's and VASP's mean charges of an element differed by 0.01 e in the median, and by about 0.3 e at most, in perchlorates, where our DFT code's match a calculation with all the electrons."}, "notes": ["A Bader charge is not an oxidation state: in a salt it's usually smaller, and in an alloy it also counts how the atoms share the space.", "Our own script averages the atoms' charges, and gives any maximum of the density on a bond between two like atoms of a non-metal or metalloid to those atoms.", "Electrons between the atoms, as in an electride, count as an atom's unless the density has a maximum there.", "The values leave out spin–orbit coupling."], "values": {"mean_charges_e": {"Ru": 0.18, "Rh": -0.05, "Pt": -0.38}, "mean_basin_volumes_Å3": {"Ru": 13.4, "Rh": 13.7, "Pt": 15.8}}, "structure": {"cell": {"a": 4.658, "b": 5.383, "c": 7.116, "alpha": 79.02, "beta": 71.02, "gamma": 89.99}, "sites": [["Ru", "2i", 0.0018, 0.6691, 0.3393], ["Ru", "2i", 0.5004, 0.9141, 0.3352], ["Rh", "1a", 0, 0, 0], ["Rh", "2i", 0.0051, 0.836, 0.6604], ["Rh", "2i", 0.4938, 0.4149, 0.3398], ["Rh", "2i", 0.4947, 0.7547, 0.0004], ["Pt", "1c", 0, 0.5, 0]], "relaxed_in": "r²SCAN", "starting_structure": "a calculated one from the Alexandria database"}, "ground_state": {"method": "r²SCAN", "program": "our DFT code", "energy_above_hull_meV_per_atom": 33, "magnetic_order": "none"}, "run_times": {"this_property": ["Our DFT code, r²SCAN single point with Bader charges (12 atoms, 540 k-points): 61 s on 16 vCPUs (Intel Xeon)."]}}